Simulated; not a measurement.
{"formula": "GaAlTe3", "space_group": "Cc", "property": "point defect", "of": {"defect": "interstitial Al"}, "method": {"name": "r²SCAN+rVV10 supercell at one k-point, searched from several starting structures in PBEsol, corrected for its size, and set against HSE06's band edges", "program": "VASP 6.6.1, with our DFT code for the band edges and the permittivity, and pydefect 0.10.1 for the correction"}, "notes": ["Charges from +3 to −1 were calculated, in a supercell of 50 atoms whose images lie 11.7 Å apart. There, at one mean-value k-point, away from Γ, VASP relaxed twelve defect structures with PBEsol, and then, with r²SCAN+rVV10, the best at each charge that the defect held. A relaxation stops, often at its first step in the second functional, once it is predicted to gain under 4 meV more in the first or 8 meV in the second, and that gain is counted. One that runs out of steps may have up to 50 meV left. The size correction (after Kumagai and Oba) uses a static permittivity of 10.7 to 13.4 by axis.", "The remaining notes are on the crystal's structure and ground state.", "Without spin–orbit coupling, a narrow gap in r²SCAN+rVV10 of a compound of Sb, Te, Hg or Tl can be too wide as well as too narrow.", "With spin–orbit coupling a gap in r²SCAN+rVV10 is usually too narrow, so it needn't be nearer the real one than the gap without."], "caution": "Some of these results are doubtful; see the notes after them.", "structure": {"cell": {"a": 7.243, "b": 12.686, "c": 7.218, "beta": 108.55}, "sites": [["Ga", "4a", 0, 0.2505, 0], ["Al", "4a", 0.0284, 0.0866, 0.5042], ["Te", "4a", 0.3623, 0.4225, 0.6183], ["Te", "4a", 0.3894, 0.2375, 0.1119], ["Te", "4a", 0.3994, 0.083, 0.6456]], "relaxed_in": "r²SCAN+rVV10", "starting_structure": "a calculated one, made by putting other elements into a structure from the Materials Project or the Crystallography Open Database and relaxing it with the learned potential PET-OMat"}, "values": {"host_band_gap_eV": 1.4, "stable_charges": [3, 1, -1], "further_charges_may_be_stable": true, "transition_levels": [{"charges": "+3/+1", "above_valence_band_eV": 0.83, "below_conduction_band_eV": 0.57}, {"charges": "+1/-1", "above_valence_band_eV": 1.06, "below_conduction_band_eV": 0.34}], "formation_energy_with_fermi_level_at_valence_band_top_eV": {"+3": 0.34, "+1": 1.99, "0": 3.2, "-1": 4.11}, "formation_energy_with_fermi_level_in_mid_gap_eV": 2.44, "growth_for_these_energies": {"favours_the_defect": "most", "chemical_potentials_from_elements_at_0_K_eV": {"Al": -1.02}, "in_equilibrium_with": ["solid Al₂Te₃ from the Materials Project", "solid Ga₂Te₃ from the Materials Project", "solid Ga₇Te₁₀ from the Materials Project"]}, "opposite_growth": {"chemical_potentials_from_elements_at_0_K_eV": {"Al": -1.24}, "in_equilibrium_with": ["solid Al₂Te₃ from the Materials Project", "solid Ga₂Te₃ from the Materials Project", "solid Ga₂Te₅ from the Materials Project"], "adds_to_formation_energy_eV": 0.21}}, "ground_state": {"method": "r²SCAN+rVV10", "program": "our DFT code", "energy_above_hull_meV_per_atom": 2, "magnetic_order": "none"}, "notes_on_the_results": {"notes": ["Aligned by the mean electrostatic potential, HSE06's valence-band top lies 0.23 eV below r²SCAN+rVV10's, and its conduction-band bottom 0.19 eV above r²SCAN+rVV10's, whose gap is 0.98 eV with the supercell's settings. These values leave out spin–orbit coupling, which narrows the ground state's gap by 0.15 eV. Unless it is said below, a deep level stays put while those edges move, so its depth changes by that edge's shift.", "The level (+3/+1) takes more than one electron at once, but there the charge +2 lies 0.04 eV higher with its electron self-trapped (and its self-interaction taken out), so near that a negative U isn't shown. The level (+1/−1) takes more than one electron at once (negative U), and there the charge 0 lies 0.15 eV higher.", "At a charge of +3, it has 4 Te at 2.61 to 2.67 Å. At a charge of +1, it has 5 Te at 2.73 to 3.15 Å, 1 Ga at 3.03 Å and 1 Al at 3.03 Å. At a charge of −1, it has 3 Te at 2.56 to 3.08 Å and 1 Al at 2.61 Å, and one Ga atom has moved 2.0 Å away from it.", "These energies put the crystal 2 meV per atom above its competing phases of other formulas, which is within the functional's error, so it is taken as level with them, which narrows the chemical potentials' range or fixes them. From its element at 0 K, whatever else that would form, it costs 1.02 eV less.", "The following capture's numbers are only for information, and aren't settled, since one of its two states is never stable. At a charge of +2 the defect can capture a hole from the valence-band top, which frees 0.87 eV. The atoms then move, by 5.5 amu^½ Å in mass-weighted distance, and give 0.58 eV to phonons, so the emission peaks at 0.29 eV. Of that relaxation, 0.06 eV is the correction for the cell's size, mostly for the ions' polarisation beyond it. The motion and its forces are only those within the cell. By the forces that set off that motion, the phonons' mean energy is 20 meV, and so the Huang–Rhys factor is 29. That makes the band 0.25 eV wide at half its height in the cold, and 0.42 eV at 300 K. The two states' parabolas cross 0.04 eV up, which is the classical barrier to capture without light. Any error in HSE06's gap passes into these energies. This capture is at the level (+3/+2), 0.87 eV above the valence-band top and 0.54 eV below the conduction-band bottom. That isn't among the levels above, since the state at a charge of +2 misses being stable by 0.04 eV where it comes nearest. In that state the electron traps itself. 34% of its orbital is on one Ga, with 45% in all on four Te nearby. The Ga's 4 bonds to Te, of 2.63 to 2.67 Å, lengthen by between 0.15 and 0.18 Å.", "With the Fermi level at the valence-band top, the formation energy is 1.20 eV at a charge of +2. By these runs that charge is never stable.", "The size correction reaches 1.7 eV, so the energy at a charge of +3 is less sure. Only its likeliest places were calculated, so a lower one may have been missed. At a charge of −1 it has pushed one Ga so far that it may have taken that atom's site, and left that atom as the interstitial. The two may then cost less apart. Only the nearest neighbours are listed, so longer bonds may be left out."], "on_the_method": {"known_error": "This sort of defect wasn't checked systematically, but donors' levels deeper than 0.1 eV were 0.4 eV from measured ones on average, and anion vacancies' 0.6 eV; formation energies were 0.5 eV off for Schottky and Frenkel pairs, nearly all in halides, and a like calculation of neutral oxygen vacancies was 0.8 eV off."}}, "run_times": {"this_property": ["Our DFT code, r²SCAN single point, 2 runs (10 atoms): 13 s (36 k-points) and 28 s (5×5×5 k-mesh) on 4 vCPUs.", "Our DFT code, r²SCAN single point with band energies (10 atoms, 36 k-points, bands at 79 k-points): 13 s on 16 vCPUs (AMD EPYC).", "Our DFT code, r²SCAN single point with band energies, 3 runs (10 atoms, 36 k-points): from 18 s (bands at 10 k-points) to 29 s (bands at 45 k-points) on 4 vCPUs (AMD EPYC), summing to 69 s.", "Our DFT code, HSE06 single point with band energies (10 atoms, 60 k-points, bands at 4 k-points): 3.8 min on 16 vCPUs (Intel Xeon).", "Our DFT code, r²SCAN single point with band energies (10 atoms, 4×4×4 k-mesh, bands at 4 k-points): 19 s on 4 vCPUs (Intel Xeon).", "Our DFT code, r²SCAN DFPT Γ-point phonons, permittivity and Born charges with their ground state (10 atoms, 80 k-points, 7×7×7 k-mesh for the density and further k-points of its own for the field's response): 6.0 min on 16 vCPUs (Intel Xeon).", "pydefect, finite-size charge corrections, 20 runs: 2 to 5 s each on 4 vCPUs, summing to 55 s.", "Its runs, timed or not, include those on the perfect crystal, and any on an element, but not those behind its hull of competing phases."]}}